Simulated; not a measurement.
{"formula": "ScGa", "space_group": "Cmcm", "property": "magnetic ground state among collinear orders", "method": {"name": "r²SCAN", "program": "dft", "known_error": "On metals with no moment on V to Ni or in an f shell in our tests, it told rightly whether a magnet has a net moment or is an antiferromagnet in 4 of 7, gave moments to 7 of 18 that have no magnetic order, and made weak magnets' moments several times too large."}, "notes": ["The moments are spins alone, and a site's is that within a sphere whose radius is about 0.4 of its atom's shortest bond.", "The polarisation is averaged over about 0.1 eV."], "caution": "Some of these results are doubtful; see the notes after them.", "values": {"magnetic_order": "ferromagnetic", "kind_of_order_is_decided_in_this_method": false, "net_moment_μB_per_formula_unit": 0.19, "magnetisation_T": 0.055, "site_moments_μB": {"Sc": 0.1}, "spin_polarisation_at_fermi_level_percent": 24, "list_of_orders": [{"order": "parallel spins", "energy_meV_per_magnetic_atom": 0}, {"order": "no moments", "energy_meV_per_magnetic_atom": 2.5}]}, "structure": {"cell": {"a": 4.039, "b": 10.174, "c": 3.876}, "sites": [["Sc", "4c", 0, 0.1381, 0.25], ["Ga", "4c", 0, 0.4199, 0.25]], "relaxed_in": "r²SCAN", "starting_structure": "a measured one from the Crystallography Open Database"}, "ground_state": {"method": "r²SCAN", "program": "dft", "energy_above_hull_meV_per_atom": 0}, "notes_on_the_results": {"notes": ["By their coarse meshes of k-points, the list's energies can be several meV off.", "Learned potentials relaxed some other structures of this formula and put them higher, and DFT didn't calculate them, so one may still be lower.", "The magnetic order is undecided, since the lowest states are too close to rank with confidence. The values are for one of them. DFT often gives a metal weak moments that the real one lacks, so this one's may not be real.", "This is the lowest state found from seven collinear starts. The list's distances and energies, per Sc, are from rougher runs with fewer k-points, on the structure relaxed from parallel spins. With the two compared states relaxed and with the full k-points, the best other state lies 2.0 meV per Sc higher."]}}